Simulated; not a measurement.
{"formula": "AgAsSe2", "space_group": "R-3m", "property": "an insulator's gap by self-consistent GW, the same whatever the starting functional", "method": {"name": "QSGW, starting from the crystal as relaxed in r²SCAN", "program": "VASP 6.6.1; our DFT code", "as_run": ["QSGW, by VASP on top of our DFT code's G₀W₀, on the structure that r²SCAN relaxed in our DFT code, without spin–orbit coupling or phonons. Starting from HSE06, the levels and orbitals are iterated in both G and the screening."], "by_quantity": ["band gap, least direct gap: QSGW"], "in_general": "Quasiparticle self-consistent GW iterates the levels and orbitals until they reproduce themselves, so it doesn't depend on the starting functional. Its screening lacks the attraction between electrons and holes and is too weak, so its gaps were 0.55 eV wider than measured ones on average over 154 crystals (Großmann and colleagues, 2025). Spin–orbit coupling and phonons, which both narrow gaps, are left out. Our DFT code calculates the first step and VASP the further cycles. Our own scripts extrapolate the first step in plane waves and k-points, add the cycles' change, corrected for their coarse mesh, and interpolate onto denser bands."}, "notes": ["QSGW, by VASP on top of our DFT code's G₀W₀, on the structure that r²SCAN relaxed in our DFT code, without spin–orbit coupling or phonons. Starting from HSE06, the levels and orbitals are iterated in both G and the screening."], "structure": {"cell": {"a": 3.892, "c": 19.619}, "sites": [["Ag", "3a", 0, 0, 0], ["As", "3b", 0, 0, 0.5], ["Se", "6c", 0, 0, 0.2454]], "relaxed_in": "r²SCAN", "starting_structure": "a measured one from the Crystallography Open Database"}, "values": {"band_gap_by_QSGW_in_eV": 0.36, "least_direct_gap_by_QSGW_in_eV": 1.15}, "notes_on_the_results": {"notes": ["Band gap by QSGW: 0.36 eV, indirect, from a point near k = (0.21, 0.21, 0) to the zone-boundary point k = (0, 0, 1.5). The least direct gap is 1.15 eV, at a point near k = (0, 0.18, 0.19). Here k is in the reciprocal axes of the conventional cell.", "Between the two edge states HSE06 gives a gap of 0.38 eV, one step of GW from it gives 0.28 and QSGW gives 0.36."], "on_the_method": {"caveats": ["The numerical error is about ±0.28 eV, its largest part from the wide broadening with which the cycles were run."], "uncertainty_of_the_calculation": {"band gap": "0.28 eV"}}}, "run_times": {"this_calculation": ["Our DFT code, G₀W₀@HSE06 quasiparticle energies with their ground state, 2 runs (4 atoms, 228 bands, 100 eV screening cutoff): 28 s (4 k-points) and 3.5 min (64 k-points) on 4 vCPUs (Intel Xeon).", "Our DFT code, G₀W₀@HSE06 quasiparticle energies with their ground state, 4 runs (4 atoms): from 27 s (4 k-points, 446 bands, 165 eV screening cutoff) to 6.0 min (196 k-points, 228 bands, 100 eV screening cutoff) on 16 vCPUs (AMD EPYC), summing to 9.6 min.", "Our DFT code, r²SCAN single point with band energies, 2 runs (4 atoms, 256 k-points): 4 s (bands at 2 k-points) and 6 s (bands at 34 k-points) on 4 vCPUs (Intel Xeon)."]}}